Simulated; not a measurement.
{"formula": "LaSiO3F", "space_group": "P-62c", "property": "surface energy and band edges", "of": {"face": "(1 0 -1 2)", "termination": "F, with SiO2 at 0.14 Å beneath it as cut"}, "method": {"name": "r²SCAN on a slab, with HSE06 for the band edges that are marked so", "program": "dft", "known_error": "In our tests on ten faces, ionisation energies were on average 0.4 eV off in HSE06 and 0.8 in r²SCAN, and up to 1.1 and 1.7 too low (MgO), and seven faces' affinities 0.3 and 0.4 eV off on average, and up to 0.9 and 1.2; the surface energy is untested."}, "notes": ["The band edges are the crystal's own, and leave out the face's states in the gap.", "The cut parts a slightly buckled plane of atoms, and a face that ends in the whole plane can have very different values.", "The cut breaks 12.0 La–O (2.48 to 2.91 Å), 5.2 Si–O (1.59 to 1.68 Å) and 3.4 La–F (2.43 Å) bonds per nm², for the two new faces together.", "The slab is bare and stoichiometric. A learned potential (PET-OMat) chose its cut and starting positions, from which r²SCAN relaxed it, with its middle held. A reconstruction may have been missed.", "The remaining notes are on the crystal's structure and ground state.", "The gap in r²SCAN is typically 20 to 30% too narrow, by our tests."], "caution": "Some of these results are doubtful; see the notes after them.", "structure": {"cell": {"a": 7.082, "c": 10.892}, "sites": [["La", "6g", 0.3558, 0, 0], ["Si", "6h", 0.0468, 0.7751, 0.25], ["O", "6h", 0.2351, 0.0414, 0.25], ["O", "12i", 0.0772, 0.6815, 0.1232], ["F", "2a", 0, 0, 0], ["F", "4f", "1/3", "2/3", 0.5749]], "relaxed_in": "r²SCAN", "starting_structure": "a measured one from the Crystallography Open Database", "slab": {"atoms": 180, "thickness_A": 20.4, "surface_cell": {"a": 7.08, "b": 16.41, "gamma": 90.0}}}, "values": {"surface_energy_J_per_m2": 1.58, "ionisation_energy_eV": 7.3, "electron_affinity_eV": 1.8, "ionisation_energy_hse06_eV": 8.14, "electron_affinity_hse06_eV": 0.8, "gap_at_face_eV": 3.86, "filled_surface_states_above_valence_top_eV": 1.29, "empty_surface_states_below_conduction_bottom_eV": 0.35, "tensile_surface_stress_averaged_over_directions_N_per_m": 0.0, "outer_atoms_move_out_from_slab_middle_A": {"F": -0.12}}, "ground_state": {"method": "r²SCAN", "program": "dft", "energy_above_hull_meV_per_atom": 0, "magnetic_order": "none"}, "notes_on_the_results": {"notes": ["Relaxing forms new Si–O bonds of 1.65 Å in place of severed ones.", "It moves Si atoms by up to 1.9 Å, so the values are of a face that has rearranged, and may no longer end as it was cut.", "The face's states suggest that broken Si–O bonds are left dangling, and a face that rebonds can have a far lower energy and other band edges.", "Another cut of this face, which the learned potential puts about as low or lower, wasn't calculated to the end or failed a check."]}, "run_times": {"this_property": ["The learned potential PET-OMat, first guess at the structure, which DFT may not use (36 atoms): 10 s on 4 vCPUs (Intel Xeon).", "The learned potential PET-OMat, screening and relaxations of candidate slabs, 6 runs: from 17 s (at most 128 atoms) to 13 min (at most 200 atoms, 7 faces) on 16 vCPUs, summing to 32 min.", "r²SCAN relaxation in a fixed cell (72 atoms, 6 k-points, cell with vacuum, 7 steps): 3.2 min on 4 vCPUs (Intel Xeon 6975P-C).", "r²SCAN relaxation in a fixed cell (144 atoms, 4 k-points, cell with vacuum, 7 steps): 9 s on one H100 GPU.", "r²SCAN single point, 4 runs: from 22 s (36 atoms, 24 k-points) to 2.0 min (36 atoms, 36 k-points) on 4 vCPUs (AMD EPYC), summing to 3.5 min.", "r²SCAN single point (144 atoms, 4 k-points, cell with vacuum): 64 s on 16 vCPUs (AMD EPYC).", "r²SCAN relaxation in a fixed cell, 4 runs (cell with vacuum): from 63 s (108 atoms, 6 k-points, 8 steps) to 4.5 min (216 atoms, 4 k-points, 7 steps) on 16 vCPUs (AMD EPYC), summing to 9.8 min.", "r²SCAN single point, 18 runs: from 17 s (108 atoms, 2 k-points, cell with vacuum) to 13 min (180 atoms, 32 k-points, cell with vacuum) on 16 vCPUs (AMD EPYC), summing to 64 min.", "r²SCAN single point (36 atoms, 30 k-points): 45 s on 4 vCPUs (AMD EPYC).", "r²SCAN single point with band energies, 3 runs (cell with vacuum): from 97 s (108 atoms, 6 k-points, bands at 14 k-points) to 7.8 min (216 atoms, 4 k-points, bands at 12 k-points) on 16 vCPUs (AMD EPYC), summing to 15 min.", "r²SCAN single point with band energies (36 atoms, 18 k-points, bands at 1 k-point): 15 s on 4 vCPUs (AMD EPYC).", "HSE06 single point (36 atoms, 18 k-points): 26 s on 16 vCPUs (AMD EPYC).", "HSE06 single point, 2 runs (cell with vacuum): 85 s (72 atoms, 4 k-points) and 87 s (108 atoms, 2 k-points) on 16 vCPUs (AMD EPYC).", "Together these used 34 vCPU-hours and 9 s of an H100.", "These runs were for 7 cuts of its faces together."]}}